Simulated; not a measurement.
{"formula": "CrPd14Au", "space_group": "P4/mmm", "property": "electric field gradients and quadrupole couplings", "method": {"name": "r²SCAN", "program": "our DFT code", "known_error": "These runs use our DFT code's usual PAW data, as the ground state did."}, "notes": ["The gradients are for atoms at rest. Vzz is the tensor's principal value of largest size. A coupling is the size of eQVzz/h, for the isotope's tabulated quadrupole moment Q (Stone, IAEA, INDC(NDS)-0833, 2021). A site's number counts its element's sites in the structure's order.", "Spin–orbit coupling is left out, which can move the gradients at and beside Au. In our tests it moved some heavy elements' by next to nothing, and Bi's in Bi₂Se₃ by over half.", "The gradients are those of the magnetic state, whose order, uneven filling of the orbitals or slight distortion can give a site a gradient or an asymmetry that the structure's symmetry forbids. Where it makes a site's atoms differ, the largest is given. An NQR line leaves out the hyperfine field of that order, which would split it.", "The remaining notes are on the crystal's structure and ground state.", "r²SCAN puts the magnetic metals Cr, Fe and Co too low in energy beside many of their compounds, so one that has been made can seem unstable, most of all where that element is among its competing phases.", "r²SCAN can give a metal moments that are too large, or that the real one lacks, and can choose the wrong order."], "caution": "Some of these results are doubtful; see the notes after them.", "values": {"sites": {"Cr": {"Vzz_1e21_V_per_m2": 0.68, "asymmetry": 0.0, "isotope": "53Cr", "quadrupole_coupling_size_MHz": 2.46, "highest_NQR_line_MHz": 1.23}, "Pd1": {"Vzz_1e21_V_per_m2": -0.56, "asymmetry": 0.0, "isotope": "105Pd", "quadrupole_coupling_size_MHz": 8.9, "highest_NQR_line_MHz": 2.67}, "Pd2": {"Vzz_1e21_V_per_m2": -1.35, "asymmetry": 0.0, "isotope": "105Pd", "quadrupole_coupling_size_MHz": 21.6, "highest_NQR_line_MHz": 6.48}, "Pd3": {"Vzz_1e21_V_per_m2": -0.92, "asymmetry": 0.6, "isotope": "105Pd", "quadrupole_coupling_size_MHz": 14.7, "highest_NQR_line_MHz": 4.16}, "Pd4": {"Vzz_1e21_V_per_m2": 4.01, "asymmetry": 0.55, "isotope": "105Pd", "quadrupole_coupling_size_MHz": 64.0, "highest_NQR_line_MHz": 18.2}, "Pd5": {"Vzz_1e21_V_per_m2": 2.44, "asymmetry": 0.45, "isotope": "105Pd", "quadrupole_coupling_size_MHz": 38.9, "highest_NQR_line_MHz": 11.3}, "Au": {"Vzz_1e21_V_per_m2": 2.51, "asymmetry": 0.0, "Vzz_axis": "along c", "isotope": "197Au", "quadrupole_coupling_size_MHz": 33.1, "highest_NQR_line_MHz": 16.6}}}, "structure": {"cell": {"a": 5.557, "c": 7.796}, "sites": [["Cr", "1a", 0, 0, 0], ["Pd", "1b", 0, 0, 0.5], ["Pd", "1d", 0.5, 0.5, 0.5], ["Pd", "2e", 0, 0.5, 0.5], ["Pd", "2f", 0, 0.5, 0], ["Pd", "8r", 0.2468, 0.2468, 0.2493], ["Au", "1c", 0.5, 0.5, 0]], "relaxed_in": "r²SCAN", "starting_structure": "a calculated one from the Alexandria database"}, "ground_state": {"method": "r²SCAN", "program": "our DFT code", "energy_above_hull_meV_per_atom": 7, "magnetic_order": "ferrimagnetic"}, "notes_on_the_results": {"notes": ["By Löwdin's projections in our DFT code, Au's d orbitals hold 9.69 electrons, and dxy + dx²−y² − (dxz + dyz)/2 − dz² is 0.00, with z along the axis of Vzz. These counts move charge from anions to cations, so they compare only between sites with like neighbours, and to about 0.03 electron. A positive imbalance makes Vzz more positive, but uneven p orbitals, which aren't counted, often outweigh it.", "The gradient at Pd1, Pd2, Pd3, Pd4 and Pd5 is what is left of large parts that cancel. In our repeats of gradients over 0.3 × 10²¹ V/m² that passed our other checks, our DFT code's and VASP's sizes differed by over a quarter at 3 of 36 sites of Pd.", "The gradient at Au is less sure than the known error says. Those of linear gold(I) were 11 to 38% too small, and those of square-planar gold(III) up to 1.9 mm/s off, most of all where the measured one is near zero.", "At Cr, Pd1, Pd2, Pd3, Pd4 and Pd5, a coarser mesh of k-points may change the gradient by up to a quarter, or by 0.04 × 10²¹ V/m² where it is small."]}, "run_times": {"this_property": ["Our DFT code, r²SCAN single point with electric field gradients (16 atoms, 768 k-points, spin-polarised): 75 s on 16 vCPUs (Intel Xeon).", "Our DFT code, r²SCAN single point with electric field gradients on a coarser k-mesh as a check (16 atoms, 392 k-points, spin-polarised): 2.5 min on 4 vCPUs (Intel Xeon).", "Our DFT code, r²SCAN single point (16 atoms, 1,152 k-points, spin-polarised): 3.7 min on 16 vCPUs (Intel Xeon).", "Together these used 89 vCPU-minutes."]}}